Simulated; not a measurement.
{"formula": "Cr2VS4", "space_group": "Pbam", "property": "plasma frequency and Fermi velocity", "method": {"name": "r²SCAN", "program": "The DFT code and BoltzTraP2 26.3.1", "known_error": "In our tests on 28 metals, its plasma frequencies missed the measured ones by 13% in the median and were mostly too high, most of all in the magnets Fe and FeSn, at 1.7 and 2.6 times the measured."}, "notes": ["BoltzTraP2 interpolated the bands from 216 irreducible k-points. The sums over the Fermi surface are at 300 K, without spin–orbit coupling. The plasma frequency is Drude's, unscreened. All electrons are taken to have one mean free path λ, which isn't calculated. Correlations that make electrons heavier are left out.", "These are the figures of the magnetic order that is given, and can change much with that order.", "The remaining notes are on the crystal's structure and ground state.", "Without a U, r²SCAN can turn an insulating sulfide or selenide with moments into a metal, as r²SCAN did GaV₄S₈ in our tests, though most such metals had no gap in HSE06 either.", "r²SCAN can give a metal moments that are too large, or that the real one lacks, and can choose the wrong order."], "caution": "The crystal's structure or ground state is in some doubt; see the notes after the results.", "values": {"plasma_frequency_eV": 1.49, "rms_fermi_velocity_1e5_m_per_s": 1.87, "resistivity_times_mean_free_path_1e-16_ohm_m2": 46.9, "lowest_plasma_frequency_eV": 0.77, "highest_plasma_frequency_eV": 1.81, "resistivity_times_mean_free_path_along_best_axis_1e-16_ohm_m2": 32.1, "resistivity_times_mean_free_path_along_worst_axis_1e-16_ohm_m2": 109}, "structure": {"cell": {"a": 5.756, "b": 12.076, "c": 3.402}, "sites": [["Cr", "4g", 0.0088, 0.2537, 0], ["V", "2b", 0, 0, 0.5], ["S", "4g", 0.2277, 0.9075, 0], ["S", "4h", 0.2452, 0.6661, 0.5]], "relaxed_in": "r²SCAN", "starting_structure": "a calculated one from the Alexandria database"}, "ground_state": {"method": "r²SCAN", "program": "dft", "energy_above_hull_meV_per_atom": 70, "magnetic_order": "antiferromagnetic"}, "notes_on_the_results": {"notes": ["The plasma frequency is 1.81 eV along c, 1.67 along a and 0.77 along b, with a root mean square of 1.49. On their own k-mesh, these sums have 0.41 states per eV and atom at the Fermi level.", "The resistivity times λ is 32.1 × 10⁻¹⁶ Ω m² along c, 42.3 along a and 109 along b, with a harmonic mean of 46.9.", "The remaining notes are on the crystal's structure and ground state.", "The crystal lies 70 meV per atom above another structure of this formula, one from the Materials Project in space group C2/m.", "In its magnetic order, a distortion shifts atoms by up to 0.05 Å, which is averaged out in the structure that is given."]}, "run_times": {"this_property": ["r²SCAN single point with band energies, 5 runs (28 atoms, 180 k-points, spin-polarised): from 44 s (bands at 40 k-points) to 8.2 min (bands at 320 k-points) on 16 vCPUs (AMD EPYC), summing to 15 min.", "BoltzTraP2, band interpolation and Boltzmann transport, 3 runs (28 atoms, 20 bands): from 3 s (40 irreducible k-points) to 4 s (216 irreducible k-points) on 4 vCPUs (Intel Xeon), summing to 10 s.", "Together these used 4.0 vCPU-hours."]}}